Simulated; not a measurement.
{"formula": "GaVMoO6", "space_group": "P4_2nm", "property": "band gap", "method": {"name": "HSE06, without phonons or spin–orbit coupling", "program": "dft", "known_error": "In our tests on 44 magnetic insulators of 3d metals, HSE06 missed the measured gap, mostly an edge of absorption, by 0.7 eV on average, and was usually too wide."}, "notes": ["Whether the gap is direct is judged in the zone of the magnetic cell, which is twice as large as the crystal's primitive cell and folds its bands.", "An atomic sphere holds only a third to three quarters of a 4d or 5d ion's spin.", "The remaining notes are on the crystal's structure and ground state.", "The gap in r²SCAN+U may be too narrow, but a U on Mo or W can also open a gap in a crystal that is really a metal.", "r²SCAN+U can choose the wrong magnetic order, or give one to a crystal that really has none.", "A U can give moments to a compound with one d electron that really has none, as it does the metal SrVO₃, and VO₂, whose ions really pair."], "caution": "Some of these results are doubtful; see the notes after them.", "structure": {"cell": {"a": 4.502, "c": 9.159}, "sites": [["Ga", "2a", 0, 0, 0], ["V", "2a", 0, 0, 0.3369], ["Mo", "2a", 0, 0, 0.665], ["O", "4c", 0.1957, 0.1957, 0.4982], ["O", "4c", 0.201, 0.201, 0.1691], ["O", "4c", 0.2054, 0.2054, 0.8336]], "relaxed_in": "r²SCAN+U (U = 1 eV on V and 2.7 eV on Mo)", "starting_structure": "a calculated one from the Alexandria database"}, "values": {"band_gap_eV": 1.83, "gap_type": "direct", "least_direct_gap_eV": 1.83, "sizes_of_the_largest_moments_within_atomic_spheres_μB": {"V": 0.83, "Mo": 0.53}}, "ground_state": {"method": "r²SCAN+U", "program": "dft", "energy_above_hull_meV_per_atom": 18, "band_gap_eV": 1.31, "magnetic_order": "antiferromagnetic"}, "notes_on_the_results": {"notes": ["HSE06 can hold up moments and open a false gap in a compound of a 4d or 5d metal that is really a metal, as many ruthenates and molybdates are."]}, "run_times": {"this_property": ["HSE06 single point with band energies, 2 runs (36 atoms, 32 k-points, spin-polarised): 93 s (bands at 1 k-point) and 1.7 min (bands at 3 k-points) on 32 vCPUs (AMD EPYC)."]}}